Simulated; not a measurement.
{"formula": "CaAcZnGa", "space_group": "F-43m", "property": "relaxed structure and formation energy", "method": {"name": "r²SCAN", "program": "dft", "known_error": "On alloys and other crystals with few anions or none in our tests, it missed measured formation enthalpies by 0.05 eV per atom and volumes by 1.5% on average."}, "notes": ["A learned potential took the relaxation's first steps, and DFT finished it. No distortion of lower symmetry was looked for, except any that an order of spins or orbitals brings, so the crystal may be unstable against one.", "The values with spin–orbit coupling rest on a further run, with no atom moved. All the others leave it out.", "The hull is built from a list of measured and predicted phases of these elements, in the same method. Most of those were relaxed by a learned potential and then loosely by DFT, which in a few left the potential's cell as it was.", "The states at the Fermi level are averaged over about 0.1 eV.", "The formation energy is relative to fcc Ca, fcc Ac, hcp Zn and α-Ga.", "Our list of phases has no other structure of this formula, so none was compared.", "Actinium has no stable isotope, so this crystal is radioactive."], "values": {"formation_energy_eV_per_atom": -0.425, "energy_above_hull_meV_per_atom": 14, "cohesive_energy_eV_per_atom": 2.9, "band_gap_eV": 0.0, "states_at_fermi_level_per_eV_per_atom": 0.36, "unenhanced_sommerfeld_coefficient_mJ_per_K2_per_mol_of_atoms": 0.85, "density_g_per_cm3": 6.05, "volume_Å3_per_atom": 27.61, "magnetic_order": "none", "formation_energy_with_spin_orbit_eV_per_atom": -0.425, "band_gap_with_spin_orbit_eV": 0.0, "states_at_fermi_level_with_spin_orbit_per_eV_per_atom": 0.34, "dimensions_of_bonding": 3, "is_polar": false, "nearest_neighbours_Å": {"Ac–Zn": 3.3, "Ca–Ga": 3.3, "Ca–Zn": 3.3}, "neighbours": {"Ca": "4 Zn at 3.30 Å, 4 Ga at 3.30 Å and 6 Ac at 3.81 Å", "Ac": "4 Zn at 3.30 Å, 4 Ga at 3.30 Å and 6 Ca at 3.81 Å", "Zn": "4 Ca at 3.30 Å and 4 Ac at 3.30 Å", "Ga": "4 Ca at 3.30 Å and 4 Ac at 3.30 Å"}, "shortest_distances_of_other_pairs_Å": {"Zn–Ga": 3.81}, "lowest_mixture_of_other_formulas": [{"formula": "AcGa", "space_group": "Cmcm", "share_of_atoms": 0.402, "formation_energy_eV_per_atom": -0.618, "structure_is_by_analogy": true}, {"formula": "CaZn2", "space_group": "Imma", "share_of_atoms": 0.228, "formation_energy_eV_per_atom": -0.318, "structure_is_from": "the Materials Project"}, {"formula": "CaAcZn2", "space_group": "Fm-3m", "share_of_atoms": 0.196, "formation_energy_eV_per_atom": -0.281, "structure_is_from": "the Materials Project"}, {"formula": "Ca28Ga11", "space_group": "Imm2", "share_of_atoms": 0.174, "formation_energy_eV_per_atom": -0.362, "structure_is_from": "the Materials Project"}], "energy_above_that_mixture_meV_per_atom": 14}, "structure": {"cell": {"a": 7.616}, "sites": [["Ca", "4a", 0, 0, 0], ["Ac", "4b", 0.5, 0.5, 0.5], ["Zn", "4c", 0.25, 0.25, 0.25], ["Ga", "4d", 0.75, 0.75, 0.75]], "relaxed_in": "r²SCAN", "before_relaxation": {"source": "a calculated one from the Open Quantum Materials Database", "space_group": "F-43m", "cell": {"a": 7.635}, "sites": [["Ca", "4a", 0, 0, 0], ["Ac", "4b", 0.5, 0.5, 0.5], ["Zn", "4c", 0.25, 0.25, 0.25], ["Ga", "4d", 0.75, 0.75, 0.75]]}}, "notes_on_the_results": {"notes": ["No lower state came from starting with parallel spins."]}, "run_times": {"relaxation_and_ground_state": ["The learned potential PET-MAD, first guess at the structure, which DFT may not use (4 atoms): 18 s on 4 vCPUs (AMD EPYC).", "r²SCAN single point, 4 runs (4 atoms): from 2 s (7×7×7 k-mesh, light settings) to 8 s (7×7×7 k-mesh, spin-polarised, light settings) on 4 vCPUs (AMD EPYC), summing to 21 s.", "r²SCAN relaxation, 2 runs (4 atoms, 4 steps): 8 s (7×7×7 k-mesh) and 33 s (2,000 k-points) on 4 vCPUs (AMD EPYC).", "r²SCAN single point with band energies (4 atoms, 432 k-points, bands at 72 k-points): 7 s on 4 vCPUs (AMD EPYC).", "r²SCAN single point with density of states (4 atoms, 11×11×11 k-mesh): 8 s on 4 vCPUs (AMD EPYC).", "r²SCAN+SOC single point with density of states (4 atoms, 11×11×11 k-mesh): 29 s on 16 vCPUs (Intel Xeon).", "Together these used 14 vCPU-minutes."]}}